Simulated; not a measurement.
{"formula": "C14H13Cl2NO2S", "space_group": "P-1", "property": "effective masses", "method": {"name": "r²SCAN+rVV10 without spin–orbit coupling or phonons, as the bare bands' conductivity masses, averaged over each edge's carriers at 300 K", "program": "The DFT code and BoltzTraP2 26.3.1"}, "notes": ["A carrier's mass is the harmonic mean over directions.", "The distance to the next band is the least at one k-point, among the states within 0.1 eV of the edge.", "A density-of-states mass gives the effective density of states at 300 K, and can lie under the conductivity mass where a band isn't parabolic.", "Values are capped at 50 mₑ. A heavier mass is only rough, and the interpolation's noise can make it far too light.", "Coordinates of k are in the reciprocal axes of the conventional cell.", "The remaining notes are on the crystal's structure and ground state.", "In a crystal of molecules, the gap in r²SCAN+rVV10 was typically 35 to 45% narrower than by G₀W₀ in our tests."], "structure": {"cell": {"a": 8.069, "b": 8.228, "c": 10.402, "alpha": 86.15, "beta": 88.26, "gamma": 85.66}, "sites": [["C", "2i", 0.0281, 0.2822, 0.0947], ["C", "2i", 0.0639, 0.0316, 0.8339], ["C", "2i", 0.1008, 0.0055, 0.1669], ["C", "2i", 0.1491, 0.1606, 0.1305], ["C", "2i", 0.1393, 0.7488, 0.9046], ["C", "2i", 0.1846, 0.6778, 0.5786], ["C", "2i", 0.183, 0.9073, 0.8688], ["C", "2i", 0.2392, 0.173, 0.5434], ["C", "2i", 0.2879, 0.369, 0.3529], ["C", "2i", 0.3659, 0.6608, 0.6096], ["C", "2i", 0.3521, 0.2681, 0.4554], ["C", "2i", 0.3935, 0.4478, 0.2668], ["C", "2i", 0.4351, 0.5676, 0.7159], ["C", "2i", 0.4767, 0.7424, 0.5273], ["H", "2i", 0.0634, 0.4039, 0.0659], ["H", "2i", 0.0991, 0.1544, 0.8098], ["H", "2i", 0.1091, 0.7386, 0.6527], ["H", "2i", 0.1363, 0.5586, 0.5708], ["H", "2i", 0.1675, 0.7489, 0.4872], ["H", "2i", 0.1462, 0.2545, 0.5902], ["H", "2i", 0.155, 0.3832, 0.3383], ["H", "2i", 0.2787, 0.1857, 0.1277], ["H", "2i", 0.1718, 0.0909, 0.4889], ["H", "2i", 0.3081, 0.1001, 0.6182], ["H", "2i", 0.3637, 0.6592, 0.9817], ["H", "2i", 0.3433, 0.5202, 0.1844], ["H", "2i", 0.4263, 0.8174, 0.4457], ["O", "2i", 0.1633, 0.4262, 0.7923], ["O", "2i", 0.4215, 0.361, 0.9166], ["N", "2i", 0.2596, 0.6217, 0.9421], ["S", "2i", 0.3145, 0.4765, 0.8416], ["Cl", "2i", 0.2507, 0.8511, 0.2112], ["Cl", "2i", 0.3882, 0.9532, 0.8694]], "relaxed_in": "r²SCAN+rVV10", "starting_structure": "a measured one from the Crystallography Open Database"}, "values": {"electron_mass_mₑ": 5.1, "electron_masses_by_direction_mₑ": {"at 10° from the normal to the bc plane": 2.6, "at 12° from [011]": 6.5, "at 8° from [01−1]": 21}, "electron_density_of_states_mass_mₑ": 6.2, "effective_density_of_conduction_states_at_300_K_per_cm3": 3.9e+20, "conduction_bottom_at": "zone-boundary point k = (0.5, 0, 0)", "distance_to_the_next_conduction_band_eV": 0.0, "hole_mass_mₑ": 7.8, "hole_masses_by_direction_mₑ": {"along a": 3.0, "at 3° from [011]": 22, "at 14° from [01−1]": "over 50"}, "hole_density_of_states_mass_mₑ": 6.7, "effective_density_of_valence_states_at_300_K_per_cm3": 4.3e+20, "valence_top_at": "zone-boundary point k = (0.5, 0, 0.5)", "distance_to_the_next_valence_band_eV": 0.1}, "ground_state": {"method": "r²SCAN+rVV10", "program": "dft", "energy_above_hull_meV_per_atom": 249, "magnetic_order": "none"}, "notes_on_the_results": {"notes": ["Holes, whose edge lies at the zone-boundary point k = (0.5, 0, 0.5): 3.02 mₑ along a, 21.5 at 3° from [011] and 140 at 14° from [01−1], with a harmonic mean of 7.79. Their density-of-states mass, with all bands and valleys, is 6.68 mₑ. At the edge's own wavevector, the next band lies 0.24 eV lower. Among the states within 0.1 eV of the edge, that vertical distance falls to about 0.10 eV.", "The remaining notes are on the crystal's structure and ground state.", "Its volume ends 7% smaller than in the measured structure from which it began. The calculation leaves out thermal and zero-point expansion."], "on_the_method": {"known_error": "We have no test on crystals of molecules or on bands as narrow as its electrons' and holes', whose masses depend strongly on the functional, and whose real carriers often hop as small polarons."}}, "run_times": {"this_property": ["r²SCAN+rVV10 single point with band energies, 6 runs (66 atoms, 18 k-points): from 6 s (bands at 1 k-point) to 2.6 min (bands at 320 k-points) on 16 vCPUs, summing to 8.2 min.", "BoltzTraP2, band interpolation and Boltzmann transport (66 atoms, 6 bands, 561 irreducible k-points): 4 s on 4 vCPUs (Intel Xeon).", "Together these used 2.2 vCPU-hours."]}}